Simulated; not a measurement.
{"formula": "Y3Mg3Ag2Au", "space_group": "P-62m", "property": "plasma frequency and Fermi velocity", "method": {"name": "r²SCAN", "program": "The DFT code and BoltzTraP2 26.3.1", "known_error": "In our tests on 28 metals, its plasma frequencies missed the measured ones by 13% in the median and were mostly too high, most of all in the magnets Fe and FeSn, at 1.7 and 2.6 times the measured."}, "notes": ["BoltzTraP2 interpolated the bands from 228 irreducible k-points. The sums over the Fermi surface are at 300 K, without spin–orbit coupling. The plasma frequency is Drude's, unscreened. All electrons are taken to have one mean free path λ, which isn't calculated. Correlations that make electrons heavier are left out."], "values": {"plasma_frequency_eV": 3.77, "rms_fermi_velocity_1e5_m_per_s": 4.0, "resistivity_times_mean_free_path_1e-16_ohm_m2": 15.3, "lowest_plasma_frequency_eV": 3.03, "highest_plasma_frequency_eV": 4.92, "resistivity_times_mean_free_path_along_best_axis_1e-16_ohm_m2": 8.7, "resistivity_times_mean_free_path_along_worst_axis_1e-16_ohm_m2": 24.6}, "structure": {"cell": {"a": 7.569, "c": 4.215}, "sites": [["Y", "3f", 0.4083, 0, 0], ["Mg", "3g", 0.7578, 0, 0.5], ["Ag", "2d", "1/3", "2/3", 0.5], ["Au", "1a", 0, 0, 0]], "relaxed_in": "r²SCAN", "starting_structure": "a calculated one from the Open Quantum Materials Database"}, "ground_state": {"method": "r²SCAN", "program": "dft", "energy_above_hull_meV_per_atom": 11, "magnetic_order": "none"}, "notes_on_the_results": {"notes": ["The plasma frequency is 3.03 eV in the ab plane and 4.92 along c, with a root mean square of 3.77. On their own k-mesh, these sums have 0.79 states per eV and atom at the Fermi level.", "The resistivity times λ is 24.6 × 10⁻¹⁶ Ω m² in the ab plane and 8.70 along c, with a harmonic mean of 15.3."]}, "run_times": {"this_property": ["r²SCAN single point with band energies (9 atoms, 270 k-points, bands at 42 k-points): 28 s on 4 vCPUs (AMD EPYC).", "r²SCAN single point with band energies, 4 runs (9 atoms, 270 k-points): from 11 s (bands at 108 k-points) to 28 s (bands at 320 k-points) on 16 vCPUs (AMD EPYC), summing to 76 s.", "BoltzTraP2, band interpolation and Boltzmann transport, 3 runs (9 atoms, 6 bands): from 4 s (42 irreducible k-points) to 8 s (228 irreducible k-points) on 4 vCPUs (AMD EPYC), summing to 16 s.", "Together these used 23 vCPU-minutes."]}}